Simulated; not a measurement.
{"material": "amorphous Ge₃₄As₂₆Se₃₁Te₉", "family": "infrared chalcogenide glasses", "design": {"base": "Ge", "second": "Se", "second_percent": 31, "third": "As", "third_percent": 26, "fourth": "Te", "fourth_percent": 9}, "nominal_atomic_percent": {"As": 26.0, "Ge": 34.0, "Se": 31.0, "Te": 9.0}, "method": "One cell of this glass, which learned potentials quenched from the melt and DFT then relaxed. One cell's values scatter about the glass's. The melts were cooled under a load, which was chosen to bring six trial glasses near their measured densities. So fast a quench leaves more disorder than a real glass has, and the composition may really crystallise or unmix. VASP then calculated the cells in r²SCAN+rVV10 at one k-point, without spin. A cell counts as relaxed if no force is over 0.15 eV/Å. A learned potential proposes how the ions follow a strain or a field, and directions in which it slides are pinned. That can leave one cell's modulus a fifth too high. The moduli are Voigt's averages, an upper bound. Neighbours are counted within 0.4 Å of the sum of their covalent radii but not across four-membered rings, and their means are over the atoms. The mean bond length averages each kind of bond's median. The formation energy is from the elements' crystals and molecules, whose runs had their own cutoff and k-meshes, with no correction. The electrons' responses are plain r²SCAN's. The spectrum is of independent electrons on a finer mesh, with the empty bands raised by HSE06's shift. Tauc's line is fitted where α is 100,000 to 400,000 per cm. The index is at 1550 nm, from that spectrum alone. The index leaves out the defects' absorption, below the Tauc gap or under 0.25 eV in r²SCAN. A nearly gapless cell's index can be a fifth from the others'.", "check_against_measurements": {"summary": "Against measurements on chalcogenide films and glasses, this method's mean error, and its root-mean-square error in a change, were: density 3% low and 4% (32 cases, and 1 with no value); Young's modulus 14% low and 20% (32 cases); index 7% high and 11% (18 cases); dielectric constant κ 4% high and 24% (8 cases, and 2 with no value); Tauc gap 22% low and 29% (27 cases). Over amorphous materials of all sorts, they were 1% high and 2% for 50 bond lengths, and 1% high and 13% for 53 coordination numbers. Between like materials the Tauc gap did no better than predicting no change. There were too few cases to judge dielectric constant κ. No formation energy or thermal conductivity was compared.", "properties": {"density": {"bar": "met", "least_change_taken_as_resolved": "10%"}, "Young's modulus": {"bar": "missed, with an error in a change of 20%, against a bar of 13% and 44% for predicting no change", "least_change_taken_as_resolved": "22%"}, "refractive index": {"bar": "missed, with an error in a change of 11%, against a bar of 3.5% and 22% for predicting no change", "least_change_taken_as_resolved": "13%"}, "mean bond length": {"bar": "missed, with an error in a change of 2.7% among films, against a bar of 2% and 22% for predicting no change", "least_change_taken_as_resolved": "4%"}, "mean coordination number": {"bar": "missed, with an error in a change of 13% (15% among films), against a bar of 10% and 69% for predicting no change", "least_change_taken_as_resolved": "17%"}}, "failed": {"Tauc gap, between like materials": "an error in a change of 29%, against a bar of 9% and 24% for predicting no change"}}, "atoms_in_the_cell": {"As": 26, "Ge": 34, "Se": 31, "Te": 9}, "density_g_per_cm3": 4.676, "youngs_modulus_gpa": 22.702, "mean_coordination": 2.98, "mean_bond_length_angstrom": 2.487, "formation_energy_ev_per_atom": -0.012, "bulk_modulus_gpa": 16.928, "shear_modulus_gpa": 8.893, "failures": [], "structure_from_the_learned_potential": {"cubic_cell_side_angstrom": 14.105, "positions_angstrom": {"As": [[5.632, 4.85, 2.763], [10.104, 1.91, 5.333], [10.944, 2.372, 3.082], [2.854, 6.202, 9.103], [1.094, 7.94, 8.891], [11.057, 12.541, 2.938], [7.37, 6.628, 2.901], [13.565, 2.166, 11.485], [9.888, 14.063, 1.335], [13.06, 12.764, 1.506], [8.314, 12.706, 14.06], [2.198, 13.62, 1.35], [8.621, 4.999, 1.444], [7.395, 3.088, 2.557], [7.324, 9.826, 4.726], [13.034, 7.07, 0.478], [3.853, 11.927, 2.341], [1.299, 7.669, 0.063], [0.304, 4.429, 11.313], [4.33, 10.733, 11.383], [11.733, 13.894, 13.815], [13.817, 6.324, 7.597], [0.953, 10.139, 13.815], [6.619, 3.926, 12.991], [8.141, 3.301, 4.909], [13.071, 10.313, 1.138]], "Ge": [[6.444, 1.747, 5.875], [4.811, 7.101, 12.607], [11.533, 3.857, 6.154], [13.435, 1.812, 3.449], [12.644, 5.363, 12.847], [6.255, 10.485, 13.157], [1.323, 0.753, 10.853], [13.829, 0.899, 7.624], [4.829, 1.131, 8.705], [6.997, 11.979, 5.928], [8.995, 5.649, 4.49], [2.541, 12.406, 4.467], [1.79, 4.741, 7.299], [11.445, 8.156, 4.893], [13.092, 1.957, 14.011], [10.011, 10.513, 1.976], [10.648, 4.767, 2.878], [12.926, 5.653, 2.462], [3.365, 1.352, 12.151], [4.801, 4.822, 5.097], [7.301, 3.823, 9.203], [5.933, 10.812, 9.524], [2.073, 10.273, 1.918], [12.856, 5.312, 9.587], [9.929, 10.504, 7.325], [9.332, 11.185, 11.111], [4.779, 7.206, 7.973], [8.11, 8.839, 6.87], [7.436, 0.346, 11.882], [11.565, 12.579, 11.587], [4.466, 3.531, 11.888], [12.237, 1.539, 9.472], [3.629, 8.246, 6.056], [2.057, 12.236, 7.088]], "Se": [[8.11, 9.282, 12.033], [10.47, 0.188, 10.087], [13.471, 7.106, 4.325], [6.677, 0.326, 0.127], [2.21, 7.908, 2.307], [10.865, 10.119, 9.448], [11.275, 3.602, 13.714], [4.776, 3.621, 9.502], [1.828, 1.518, 8.627], [0.61, 11.131, 3.648], [5.319, 8.541, 0.275], [4.212, 2.665, 5.982], [5.103, 11.628, 7.437], [5.017, 0.01, 11.004], [10.186, 8.249, 2.87], [6.229, 13.809, 4.593], [2.711, 6.088, 5.213], [8.085, 2.839, 11.455], [7.39, 1.458, 8.092], [7.737, 12.25, 9.623], [9.208, 12.634, 6.5], [3.436, 1.351, 0.387], [6.261, 5.769, 6.734], [6.845, 6.046, 11.84], [13.771, 12.91, 6.597], [3.277, 5.301, 12.961], [11.904, 10.194, 5.942], [11.199, 3.607, 8.765], [13.713, 2.65, 5.931], [3.62, 8.515, 11.049], [0.403, 3.9, 2.583]], "Te": [[7.499, 11.12, 1.933], [4.938, 9.034, 3.958], [1.362, 9.447, 6.617], [0.35, 12.537, 11.033], [11.401, 6.847, 11.077], [9.857, 6.832, 6.724], [6.884, 8.296, 9.245], [10.968, 10.001, 13.714], [2.36, 0.791, 3.621]]}}, "structure_relaxed_by_dft": {"cubic_cell_side_angstrom": 14.171, "positions_angstrom": {"As": [[5.641, 4.974, 2.826], [10.088, 2.174, 5.534], [10.908, 2.5, 3.274], [2.846, 6.303, 9.185], [1.116, 8.084, 9.095], [11.342, 12.812, 3.018], [7.398, 6.748, 2.975], [13.78, 2.186, 11.599], [10.222, 0.063, 1.246], [13.31, 12.683, 1.498], [8.437, 12.894, 0.104], [2.109, 13.614, 1.131], [8.59, 5.078, 1.53], [7.465, 3.246, 2.875], [7.165, 9.818, 4.829], [12.833, 7.091, 0.415], [3.647, 11.802, 2.124], [1.0, 7.583, 13.912], [0.254, 4.518, 11.528], [4.615, 10.662, 11.776], [12.079, 13.842, 13.826], [13.885, 6.462, 7.79], [0.675, 10.073, 13.729], [6.922, 3.809, 12.872], [8.122, 3.66, 5.267], [12.971, 10.264, 1.126]], "Ge": [[6.464, 1.48, 5.501], [5.151, 7.014, 12.803], [11.666, 3.985, 6.266], [13.436, 2.026, 3.301], [12.509, 5.265, 12.985], [6.708, 10.353, 13.293], [1.531, 0.88, 10.881], [13.946, 0.952, 7.649], [4.857, 1.075, 8.653], [6.639, 11.897, 6.088], [9.054, 5.783, 4.567], [2.44, 12.213, 4.332], [1.745, 4.848, 7.359], [11.401, 8.356, 4.913], [13.245, 1.915, 14.108], [10.023, 10.86, 2.234], [10.664, 4.89, 2.932], [12.898, 5.815, 2.493], [3.583, 1.378, 12.195], [4.731, 4.825, 5.105], [7.335, 3.672, 8.926], [5.98, 10.776, 9.761], [1.896, 10.116, 1.746], [12.942, 5.349, 9.727], [9.842, 10.706, 7.279], [9.469, 11.278, 11.106], [4.675, 7.307, 7.958], [8.126, 8.937, 6.934], [7.641, 0.32, 11.869], [11.947, 12.49, 11.575], [4.699, 3.528, 11.885], [12.432, 1.511, 9.579], [3.484, 8.255, 6.034], [2.022, 12.221, 6.996]], "Se": [[8.369, 9.175, 11.82], [10.722, 0.091, 10.259], [13.389, 7.192, 4.429], [7.081, 0.72, 0.087], [2.188, 7.726, 1.854], [10.951, 10.32, 9.31], [11.251, 3.406, 13.804], [4.804, 3.635, 9.465], [1.836, 1.743, 8.631], [0.522, 10.748, 3.644], [5.848, 8.427, 0.39], [4.213, 2.622, 5.798], [4.918, 11.538, 7.766], [5.188, 0.001, 11.005], [10.173, 8.515, 2.893], [5.307, 13.418, 4.907], [2.607, 6.12, 5.162], [8.25, 2.751, 11.194], [7.303, 1.3, 8.005], [7.753, 12.263, 9.657], [8.884, 12.72, 6.384], [3.62, 1.225, 0.367], [6.133, 5.876, 6.728], [7.104, 5.99, 11.825], [13.816, 13.017, 6.628], [3.587, 5.216, 13.15], [11.795, 10.458, 5.848], [11.398, 3.612, 8.864], [13.76, 2.637, 5.903], [3.875, 8.45, 11.329], [0.387, 4.167, 2.648]], "Te": [[7.64, 11.854, 2.41], [4.835, 9.017, 3.959], [1.229, 9.44, 6.717], [0.619, 12.696, 11.004], [11.343, 6.795, 11.175], [9.936, 6.997, 6.777], [6.842, 8.287, 9.244], [10.719, 10.192, 13.967], [2.163, 0.544, 3.493]]}}, "run_times": ["melt and quench on a learned NEP in LAMMPS, and an anneal on PET-MAD-S 1.6, 6 runs (100 atoms): 1,273 to 1,375 s each on 4 vCPUs (AMD EPYC, Intel Xeon).", "r²SCAN+rVV10 relaxation in VASP, 6 runs (100 atoms): 599 to 1,976 s each on 16 vCPUs (AMD EPYC).", "r²SCAN response to a field in VASP, 4 runs (100 atoms): 1,107 to 2,864 s each on 16 vCPUs (AMD EPYC, Intel Xeon).", "r²SCAN+rVV10 force constants in VASP, 4 runs (100 atoms): 442 to 902 s each on 16 vCPUs (AMD EPYC, Intel Xeon).", "r²SCAN+rVV10 elastic constants in VASP, 6 runs (100 atoms): 671 to 1,324 s each on 16 vCPUs (AMD EPYC, Intel Xeon).", "HSE06 levels in VASP, 4 runs (100 atoms): 121 to 235 s each on 16 vCPUs (AMD EPYC, Intel Xeon).", "r²SCAN optical spectrum in VASP, 4 runs (100 atoms): 538 to 773 s each on 16 vCPUs (AMD EPYC)."]}